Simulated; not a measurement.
{"material": "amorphous SiO₂/largely crystalline HfO₂ with an oxide layer of Li", "family": "dipole layers between amorphous silica and largely crystalline hafnia", "design": {"dopant": "Li", "codopant": null, "share": 50}, "added_cations_1e14_per_cm2": {"Li": 7.26}, "method": "Learned potentials made this structure. NEP89 quenched the two films, and PET-MAD relaxed them, and then, with every mass set to 25 u, melted the middle of the stack at 5000 K, held it at 3200 K for 4.5 ps, cooled it to 1400 K in 9 ps and then to 100 K, and relaxed it. r²SCAN at 500 eV (PAW, Γ point, dipole correction) then relaxed it for up to 12 steps, towards 0.12 eV/Å. Atoms tagged 0 stayed where the potentials put them, and those tagged 2 moved as one body. The undoped stacks' and crystalline oxides' values were calculated beforehand in the DFT code, with the same PAW files. A threshold shift is the vacuum step of a blank, which is the same stack with a layer of HfO₂, less this stack's.", "check_against_measurements": "This method missed its check: for six elements, differences between mean shifts were 0.32 V off, where 0.25 was allowed and predicting no change gives 0.44. That supports a large change's direction, and not its size. The other quantities are unchecked. No measured shift was compared for Li.", "limits": "There is no silicon channel, gate metal or fixed charge, and the layer was put at the interface by hand. The potentials have no explicit long-range electrostatics. PET-MAD's energies favour large dipoles more than r²SCAN's do, so it probably exaggerates differences between layers. The slab's free faces can set its gap. The melt's height is fixed by an assumed volume for each oxide, which the added thickness mostly repeats.", "note": "This is one small glass. Its step scatters from glass to glass by 0.6 to 1.2 V, depending on the layer, so only the mean of many is a prediction. A state's shares are as the DFT code divides it among the atoms, and another division would give other shares.", "zero_of_the_shifts": "The blank only adds HfO₂ to HfO₂, which should shift nothing, yet its vacuum step lies 0.26 ± 0.05 V from that of the stack with no layer, for an unknown cause. So the zero of these shifts is unsure by about that much, and those from the blank were mostly more negative than the measured ones.", "threshold_shift_of_all_cells_V": {"mean": -0.852, "standard_error": 0.079, "cells": 126, "mean_from_the_stack_with_no_layer": -0.586}, "r2SCAN": {"vacuum_step_hafnia_less_silica_eV": -1.792, "slab_gap_eV": 3.176, "highest_filled_state_shares": {"O": 0.93, "Si": 0.05, "Hf": 0.0, "Li": 0.02}, "lowest_empty_state_shares": {"O": 0.47, "Si": 0.0, "Hf": 0.53, "Li": 0.0}, "threshold_shift_V": 0.369, "largest_force_left_eV_per_angstrom": 0.068, "dopants": {"Li": {"effective_coordination_number": 2.89, "oxygen_bond_angstrom": 1.992, "share_of_its_oxygens_on_Si": 0.64, "share_of_its_oxygens_on_Hf": 0.68}}, "Si_O_Si_bridges": 38, "oxygens_on_one_Si": 21, "O_O_bonds": 0}, "structure_from_the_learned_potentials": {"cell_angstrom": [10.5, 10.5, 28.0], "elements": "O O Si O O O O O O Si Si O Si Si Si O O O Si O O O Si O O O Si Si O O Si O O O Si O Si O O Si O O O O O Si O Si O Si Si O O Si Si Si O O O O O Si O O O O Si Si O O O O Hf Hf O Hf O O Hf O Hf O O Hf Hf O Hf O Hf O O O O O O Hf O O O O O Hf O Hf O O Hf Hf O O Hf O O O O O O O O O Hf O O O O Hf O O Hf Hf Hf O O Hf O Hf Hf O O O O O Hf O O O Li O Li Li Li Li O Li Li Li", "tags": "100001000111110101000100000111101001000111011101100111001001000100101010111212121111222121222211111122111121212122212122121122121111222222221122111111111111", "positions_angstrom": [[5.423, 4.644, 10.36], [2.27, 1.735, 8.613], [4.449, 5.534, 6.416], [8.019, 7.15, 5.423], [8.524, 3.012, 6.648], [2.769, 3.025, 11.019], [5.318, 6.712, 5.675], [0.569, 9.319, 8.863], [6.514, 10.289, 7.913], [2.011, 1.758, 10.194], [2.916, 9.525, 10.669], [5.759, 8.435, 9.791], [10.066, 9.926, 18.002], [3.669, 1.115, 15.413], [6.81, 8.898, 8.731], [8.558, 10.169, 14.656], [5.598, 1.404, 6.05], [8.316, 9.083, 9.36], [6.651, 0.181, 6.315], [6.735, 7.722, 7.621], [9.37, 0.597, 8.067], [4.415, 1.75, 14.096], [8.494, 4.187, 7.76], [1.124, 5.967, 8.539], [9.398, 8.479, 7.114], [2.342, 7.92, 7.392], [1.857, 1.486, 7.025], [1.229, 3.472, 11.548], [2.473, 0.531, 11.112], [3.366, 7.237, 14.934], [8.59, 1.224, 15.13], [7.057, 4.287, 8.46], [4.649, 6.71, 11.417], [2.818, 5.676, 6.322], [5.484, 4.293, 8.805], [2.612, 4.802, 15.185], [4.62, 2.615, 6.548], [8.17, 0.663, 5.878], [8.886, 5.684, 7.344], [5.328, 8.176, 11.308], [1.933, 8.36, 11.057], [4.279, 5.308, 13.333], [1.88, 10.378, 6.794], [4.286, 9.372, 11.556], [0.534, 2.22, 10.732], [10.396, 5.12, 9.435], [4.791, 5.529, 8.011], [2.929, 5.941, 14.013], [6.648, 8.317, 12.224], [1.972, 9.331, 8.027], [1.638, 6.504, 7.072], [0.877, 4.818, 10.749], [7.63, 2.041, 14.124], [5.3, 5.188, 11.97], [9.27, 1.555, 6.744], [6.573, 7.714, 6.001], [1.733, 6.299, 13.034], [0.367, 1.914, 6.466], [4.869, 4.063, 5.816], [10.058, 1.872, 15.236], [4.868, 2.918, 8.15], [9.285, 6.987, 6.462], [3.149, 9.836, 9.019], [5.606, 3.551, 12.411], [9.59, 3.572, 8.788], [6.321, 9.27, 5.528], [7.374, 7.157, 13.102], [9.541, 9.507, 8.37], [3.175, 10.106, 15.142], [3.066, 2.214, 6.228], [1.061, 3.481, 13.119], [0.346, 6.641, 6.07], [4.827, 7.572, 18.563], [8.913, 8.321, 15.139], [1.016, 9.576, 17.392], [3.077, 0.652, 21.04], [6.567, 0.95, 18.928], [8.327, 9.743, 20.561], [4.711, 1.952, 18.443], [6.576, 7.338, 22.574], [8.088, 2.22, 18.405], [8.832, 9.294, 17.123], [10.035, 8.712, 19.121], [5.964, 3.011, 14.214], [10.076, 5.899, 21.051], [3.073, 4.525, 22.525], [8.33, 3.234, 22.147], [6.244, 4.473, 15.493], [4.828, 8.486, 22.145], [3.232, 8.486, 17.775], [1.328, 7.015, 20.759], [4.825, 1.77, 20.754], [4.827, 7.017, 20.756], [3.075, 9.776, 22.508], [6.859, 5.75, 12.403], [8.198, 7.783, 18.612], [1.129, 4.002, 17.264], [10.223, 4.953, 15.166], [7.914, 1.348, 16.642], [10.162, 6.3, 18.948], [10.075, 7.337, 22.574], [3.077, 5.898, 21.051], [3.109, 1.017, 18.994], [10.137, 5.35, 17.093], [4.835, 1.168, 16.586], [9.819, 0.874, 18.702], [6.576, 5.902, 21.048], [0.958, 3.275, 15.115], [10.081, 2.085, 22.568], [6.366, 3.384, 18.292], [8.327, 8.489, 22.146], [2.393, 2.027, 15.74], [8.332, 4.494, 20.568], [1.331, 1.769, 20.749], [1.322, 9.741, 20.561], [4.892, 6.15, 17.112], [6.579, 9.781, 22.517], [6.426, 8.669, 18.147], [4.832, 9.742, 20.562], [10.082, 4.527, 22.525], [1.393, 7.799, 18.747], [3.077, 2.082, 22.574], [6.695, 6.282, 18.962], [8.669, 4.026, 17.564], [4.822, 4.491, 20.568], [4.826, 3.234, 22.149], [1.333, 6.766, 16.998], [6.577, 4.528, 22.519], [2.935, 5.148, 17.203], [6.805, 5.018, 17.281], [2.155, 8.608, 15.838], [2.984, 6.299, 18.99], [8.325, 7.018, 20.757], [10.079, 0.65, 21.041], [6.577, 2.088, 22.57], [1.327, 8.485, 22.145], [6.577, 0.652, 21.042], [3.079, 7.335, 22.577], [10.076, 9.779, 22.516], [8.328, 1.769, 20.754], [8.415, 6.692, 16.882], [3.645, 3.572, 18.015], [1.33, 3.234, 22.147], [1.327, 4.49, 20.566], [8.994, 7.299, 13.263], [0.401, 8.389, 14.902], [0.885, 8.029, 12.582], [9.21, 5.967, 9.997], [4.069, 2.195, 12.196], [2.306, 6.553, 11.14], [1.866, 2.548, 18.628], [6.634, 10.384, 17.264], [6.975, 7.452, 14.659], [7.643, 5.339, 10.49], [5.276, 6.814, 15.216], [10.413, 5.791, 13.467]]}, "structure_after_r2SCAN": {"cell_angstrom": [10.5, 10.5, 28.0], "elements": "O O Si O O O O O O Si Si O Si Si Si O O O Si O O O Si O O O Si Si O O Si O O O Si O Si O O Si O O O O O Si O Si O Si Si O O Si Si Si O O O O O Si O O O O Si Si O O O O Hf Hf O Hf O O Hf O Hf O O Hf Hf O Hf O Hf O O O O O O Hf O O O O O Hf O Hf O O Hf Hf O O Hf O O O O O O O O O Hf O O O O Hf O O Hf Hf Hf O O Hf O Hf Hf O O O O O Hf O O O Li O Li Li Li Li O Li Li Li", "tags": "100001000111110101000100000111101001000111011101100111001001000100101010111212121111222121222211111122111121212122212122121122121111222222221122111111111111", "positions_angstrom": [[5.394, 4.6, 10.361], [2.27, 1.735, 8.613], [4.449, 5.534, 6.416], [8.019, 7.15, 5.423], [8.524, 3.012, 6.648], [2.758, 2.999, 11.024], [5.318, 6.712, 5.675], [0.569, 9.319, 8.863], [6.514, 10.289, 7.913], [2.025, 1.721, 10.193], [2.949, 9.495, 10.67], [5.784, 8.391, 9.803], [10.038, 9.692, 18.027], [3.67, 0.931, 15.385], [6.81, 8.898, 8.731], [8.575, 9.974, 14.666], [5.598, 1.404, 6.05], [8.315, 9.085, 9.357], [6.651, 0.181, 6.315], [6.735, 7.722, 7.621], [9.37, 0.597, 8.067], [4.457, 1.571, 14.09], [8.494, 4.187, 7.76], [1.124, 5.967, 8.539], [9.398, 8.479, 7.114], [2.342, 7.92, 7.392], [1.857, 1.486, 7.025], [1.204, 3.418, 11.53], [2.528, 0.51, 11.117], [3.369, 7.053, 14.964], [8.587, 1.033, 15.12], [7.057, 4.287, 8.46], [4.675, 6.661, 11.466], [2.818, 5.676, 6.322], [5.484, 4.293, 8.805], [2.592, 4.633, 15.155], [4.62, 2.615, 6.548], [8.17, 0.663, 5.878], [8.886, 5.684, 7.344], [5.358, 8.122, 11.32], [1.968, 8.327, 11.063], [4.27, 5.179, 13.313], [1.88, 10.378, 6.794], [4.322, 9.333, 11.554], [0.538, 2.152, 10.714], [10.394, 5.112, 9.426], [4.791, 5.529, 8.011], [2.919, 5.79, 14.008], [6.686, 8.237, 12.234], [1.972, 9.331, 8.027], [1.638, 6.504, 7.072], [0.851, 4.768, 10.742], [7.659, 1.857, 14.087], [5.309, 5.104, 11.972], [9.27, 1.555, 6.744], [6.573, 7.714, 6.001], [1.74, 6.186, 13.021], [0.367, 1.914, 6.466], [4.869, 4.063, 5.816], [10.056, 1.678, 15.237], [4.868, 2.918, 8.15], [9.285, 6.987, 6.462], [3.149, 9.836, 9.019], [5.627, 3.448, 12.394], [9.59, 3.572, 8.788], [6.321, 9.27, 5.528], [7.389, 7.049, 13.093], [9.541, 9.507, 8.37], [3.143, 9.926, 15.127], [3.066, 2.214, 6.228], [1.014, 3.377, 13.099], [0.346, 6.641, 6.07], [4.804, 7.331, 18.567], [8.909, 8.131, 15.163], [0.99, 9.339, 17.426], [3.033, 0.417, 21.045], [6.528, 0.721, 18.925], [8.283, 9.509, 20.566], [4.672, 1.735, 18.444], [6.532, 7.104, 22.579], [8.045, 1.985, 18.396], [8.806, 9.068, 17.143], [9.997, 8.477, 19.144], [6.001, 2.834, 14.163], [10.033, 5.665, 21.056], [3.029, 4.291, 22.53], [8.286, 3.0, 22.152], [6.228, 4.259, 15.487], [4.784, 8.252, 22.15], [3.207, 8.234, 17.775], [1.284, 6.781, 20.764], [4.782, 1.536, 20.759], [4.784, 6.783, 20.761], [3.031, 9.541, 22.513], [6.871, 5.652, 12.39], [8.17, 7.544, 18.621], [1.106, 3.78, 17.228], [10.193, 4.766, 15.157], [7.893, 1.14, 16.625], [10.114, 6.063, 18.953], [10.032, 7.103, 22.579], [3.033, 5.664, 21.056], [3.068, 0.811, 18.998], [10.102, 5.119, 17.084], [4.797, 0.946, 16.594], [9.786, 0.641, 18.717], [6.532, 5.667, 21.053], [0.937, 3.092, 15.088], [10.037, 1.85, 22.573], [6.335, 3.158, 18.284], [8.283, 8.255, 22.151], [2.402, 1.865, 15.681], [8.288, 4.259, 20.573], [1.287, 1.535, 20.754], [1.279, 9.507, 20.566], [4.873, 5.923, 17.105], [6.535, 9.547, 22.522], [6.394, 8.433, 18.152], [4.788, 9.508, 20.567], [10.038, 4.293, 22.53], [1.349, 7.548, 18.743], [3.033, 1.847, 22.579], [6.659, 6.045, 18.97], [8.643, 3.791, 17.578], [4.779, 4.257, 20.574], [4.782, 3.0, 22.154], [1.288, 6.537, 16.993], [6.534, 4.294, 22.524], [2.911, 4.939, 17.182], [6.78, 4.788, 17.281], [2.151, 8.422, 15.852], [2.946, 6.059, 18.99], [8.282, 6.784, 20.762], [10.035, 0.416, 21.046], [6.533, 1.853, 22.575], [1.283, 8.251, 22.15], [6.533, 0.418, 21.047], [3.036, 7.101, 22.582], [10.032, 9.545, 22.521], [8.284, 1.535, 20.759], [8.383, 6.461, 16.885], [3.618, 3.357, 17.982], [1.286, 3.0, 22.152], [1.283, 4.256, 20.571], [9.007, 7.156, 13.263], [0.398, 8.195, 14.928], [0.889, 7.93, 12.581], [9.214, 5.974, 9.981], [4.061, 2.081, 12.186], [2.335, 6.505, 11.138], [1.83, 2.296, 18.528], [6.576, 10.165, 17.246], [6.974, 7.302, 14.655], [7.648, 5.31, 10.454], [5.286, 6.574, 15.192], [10.415, 5.67, 13.487]]}, "run_times": ["melt and quench of 2 cells with the learned potential PET-MAD, 64 runs (156 atoms): 1,979 to 5,468 s each on 4 vCPUs (AMD EPYC, Intel Xeon).", "r²SCAN relaxation, 126 runs (156 atoms): 79 to 797 s each on 16 vCPUs (AMD EPYC, Intel Xeon).", "HSE06 single point, 4 runs (156 atoms): 360 to 636 s each on 16 vCPUs (AMD EPYC, Intel Xeon)."]}